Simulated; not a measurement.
{"film": "amorphous In–Zn oxide (In:Zn = 2:1)", "defect": "one added H", "series": "Added H atoms in amorphous In–Zn oxide (In:Zn = 2:1), from site to site", "method": "Plane-wave PAW DFT in our DFT code, at the one k-point (¼, ¼, ¼) and at the film's own fixed lattice. r²SCAN found the structures, with the middle of a smooth cutoff at 330 eV in the searches and then at 540 eV. HSE06, DD-PBE0 and HISS are single points at those structures, at 510 eV. DD-PBE0 has 1/ε∞ = 0.246 of exact exchange, by the film's calculated ε∞, and HISS is a double range-separated hybrid. An even number of electrons was relaxed without spin, and then tested for a lower magnetic state in r²SCAN, but in the hybrids only at saddles with a narrow gap. \"HSE06, relaxed\" is no single point, but has each structure converged again in HSE06. At each charge DFT relaxed starting structures about the site, and for a full shell that stayed there a learned potential proposed more. The lowest form at the site was taken, which needn't be the lowest in the cell. Where hops were searched, it then settled, step by step, into any lower minimum that it reaches with its electrons kept, either over less than 0.2 eV or, if that minimum is no hop away, by a way no higher than its lowest hop. Values are for the settled form unless they say otherwise. H was searched throughout one sphere, of radius 3.5 Å about an O, so its forms lie at different places. At +1 it's a hydroxyl. At −1 it was searched as H⁻ on metal, and separately as a hydroxyl beside two electrons that metals trap within 4.2 Å of the H, and a level takes the lower of those in each method unless it says otherwise. That second search mostly began by drawing two metals together as the O between them made way. It had no learned potential, hops or settling, so how fast its form arises is unknown, and charge 0 wasn't started from it. A hop moves an O or H by over 1.5 Å to another site, or changes what an H is bonded to. It keeps any trapped electrons at every minimum and saddle on its way, and in r²SCAN has a barrier back of at least 0.15 eV. Its barrier is r²SCAN's highest saddle over the start, with no zero-point energy or correction for images. Where it has several, those within 0.1 eV of that one were tested too, and some lower ones, as where its prefactor is large. Its rate adds the waiting time over any of them that lengthens the wait by a quarter or more in some method. An untested one may still be the slowest. A rate is along that one way, and counts no time in any minimum but the start. A hop's end may fall further. A single hop may be undone, so these aren't the activation energies of diffusion. Climbing-image nudged elastic bands (NEBs) ran towards the likeliest neighbouring minima. A saddle was sought at each hump, and any that converged was relaxed down both sides, until saddles, or NEBs with no hump, joined the two ends, or a few rounds had run. The lowest hops found are given, with each sort of end in turn. Rates are from harmonic transition-state theory with quantum modes and no thermal expansion, times Skodje and Truhlar's tunnelling factor for a parabolic barrier. A prefactor is one saddle's rate divided by exp(−barrier/kT), so it includes the zero-point energy, which the barrier leaves out. Every method's rate has r²SCAN's prefactor, in which any other mode within 15 cm⁻¹ of zero counts as 15. The modes are the whole cell's, at the lower cutoff. Structures and charges are r²SCAN's. In, Ga and Zn count as bonded to O within 2.65, 2.35 and 2.5 Å, and to H within 2.45, 2.2 and 2.25. A bond to O is broken or made if it passes that by 0.15 Å on both sides. Coordinates are in Å from the O, the vacant site, the H or the middle of two H.", "film's_making": "The film is modelled by 8 cubic, periodic and stoichiometric cells of 168 atoms, with no surface and no hydrogen of their own. A learned potential cooled each from a melt, at 30 K/ps from 1,900 to 700 K, at no pressure. Most compositions were cooled more slowly, but those like this one then tend to crystallise. r²SCAN relaxed the cells to zero pressure, though a cube keeps a shear stress of about 1 GPa, and aged them: it put a vacancy (neutral, and +2) or a proton at each O, or a hydride beside each metal atom, relaxed, undid that and relaxed again, and kept any form that was over 0.04 eV lower with no O–O or metal–metal bond. A wider search can still find lower ones. A sputtered or ALD film isn't made so, and its structure may differ.", "known_errors": "At 34 sites r²SCAN's search was repeated with twice the effort and another seed. Of their 50 lowest barriers, 37 stayed within 0.05 eV. The rest moved by a median of 24%, and three several-fold, mostly as the defect began in another form. At the full cutoff and with opposite finite differences, 12 hops' r²SCAN prefactors moved by 0.08 of a decade (root mean square; 20%), but the harmonic approximation itself wasn't tested. Converged again in cells eight times as large, in r²SCAN at the lower cutoff, 61 barriers moved by 0.10 eV (root mean square; 12% of their mean), and most where the defect rearranges the film widely. Nine more had saddles whose filled level lay over r²SCAN's conduction edge or within 0.3 eV of it, and at least four of those ionised. Even with their electrons kept at the defect, the nine fell by 25% on average (17% in HSE06 at those structures), and two by over 75%. At the same structures, 31 r²SCAN barriers differed in VASP by 0.05 eV (root mean square; 6%). Against the RPA at the same structures, 36 barriers of defects with H were on average 12% lower in r²SCAN, and 7 to 8% in HSE06 and DD-PBE0, while HISS's scattered by 12%. For 24 of bare vacancies, the root mean square difference was 5% in HSE06 and DD-PBE0, 10% in r²SCAN and 14% in HISS. ", "lab_check": "We found no measurement of single hops in a film, or of H⁻'s, so only H⁺'s long-range diffusion was tested. For H⁺ in crystalline In₂O₃, HSE06's diffusivity at 450 °C was 6 times the measured one, within our bar of 30 times, but its activation energy was 44% (0.21 eV) too high, which misses our bar of 25%. In amorphous InGaZnO₄, HSE06's diffusivity (a geometric mean of eight cells) was off from four measured ones by a factor of 12 (from the logarithms' root mean square), within the bar of 30, being about 12 times too low at 100 °C and 19 times too high at 400. Its activation energy was 54% (0.44 eV) over the slope through those four, which misses the bar of 25%, and the other methods' were 46 to 68% over. The search was widened after the first comparison, in which HSE06 had a factor of 14 and 61%. The four are from one study, by way of a later paper's figure, of films rich in H whose ratio we took to be 1:1:1, and don't lie on one line: deuterium's slope up to 200 °C is 0.89 eV, and H's from 300 °C is 1.29. In crystalline ZnO, where we set no bar as measured slopes disagree, HSE06's diffusivity at 300 °C was about 85 times two measured ones, which traps may lower. Models of films' anneals and transistors' drift that were built on like calculations have missed their tests against measurements.", "cell": {"atoms": "In48 Zn24 O96", "side_Å": 13.05, "film's_density_g/cm³": 6.48}, "site": "cell 1, site 108, an O that was chosen at random, apart from its cell's others", "charges": [{"charge": "+1", "start": {"hydrogen_is": "a hydroxyl", "hydrogen": [{"nearest_O_Å": 0.981, "next_O_Å": 2.05, "between_those_O_Å": 2.97, "nearest_O's_metals": "Zn at 2.04 Å (4 O), In at 2.21 Å (6 O), In at 2.27 Å (5 O)", "Bader_charge_e": 0.6}]}, "search": "31 relaxations at neighbouring places, 60 NEBs and 78 saddles", "hops": [{"hop": "the proton moves to another O", "saddles_on_the_way": 1, "H_moves_Å": [0.75], "film's_change": {"furthest_move": "O by 0.33 Å", "bonds_broken": "1 Zn–O"}, "saddle": {"its_unstable_mode_moves_most": "H", "hydrogen": [{"nearest_O_Å": 1.219, "next_O_Å": 1.25, "between_those_O_Å": 2.46, "nearest_O's_metals": "Zn at 1.99 Å (4 O), In at 2.17 Å (6 O), In at 2.21 Å (5 O)", "Bader_charge_e": 0.61}], "atoms_within_3.5_Å_of_the_moving_H_xyz": "H 0.00 0.00 0.00; O -0.22 -0.19 -1.18; O 0.32 0.40 1.14; Zn 2.05 0.90 0.33; Zn -0.09 1.70 -1.81; O -2.41 -0.25 0.79; In -1.68 1.57 1.42; In -2.35 -0.79 -1.27; Zn -0.08 -0.92 2.64; O -1.42 2.48 -0.65; In 1.28 -1.24 -2.33; O 2.88 -0.38 -1.05; O 1.78 2.36 -1.07; O 1.50 -2.81 -0.88", "imaginary_wavenumber_cm⁻¹": 948}, "end": {"hydrogen_is": "a hydroxyl", "hydrogen": [{"nearest_O_Å": 1.002, "next_O_Å": 1.73, "between_those_O_Å": 2.69, "nearest_O's_metals": "Zn at 2.00 Å (4 O), Zn at 2.09 Å (4 O), In at 2.48 Å (6 O)", "Bader_charge_e": 0.62}]}, "end_over_the_start_eV": {"r²SCAN": 0.12, "HSE06": 0.1, "DD-PBE0": 0.1, "HISS": 0.1, "HSE06, relaxed": 0.1}, "barrier_eV": {"r²SCAN": 0.29, "HSE06": 0.34, "DD-PBE0": 0.34, "HISS": 0.44, "HSE06, relaxed": 0.34}, "barrier's_range_across_methods": {"eV": 0.15, "percent_of_their_mean": 43}, "zero-point_change_eV": -0.14, "rates": {"100 °C": {"prefactor_THz": 350.0, "log10_of_the_rate_per_second": {"r²SCAN": 10.6, "HSE06": 10.0, "DD-PBE0": 10.0, "HISS": 8.6, "HSE06, relaxed": 9.9}, "range_in_decades": 2.0, "H's_rate_over_D's": 3.2}, "250 °C": {"prefactor_THz": 110.0, "log10_of_the_rate_per_second": {"r²SCAN": 11.3, "HSE06": 10.8, "DD-PBE0": 10.8, "HISS": 9.8, "HSE06, relaxed": 10.8}, "range_in_decades": 1.4, "H's_rate_over_D's": 2.5}, "400 °C": {"prefactor_THz": 64.0, "log10_of_the_rate_per_second": {"r²SCAN": 11.6, "HSE06": 11.3, "DD-PBE0": 11.3, "HISS": 10.5, "HSE06, relaxed": 11.2}, "range_in_decades": 1.1, "H's_rate_over_D's": 2.1}}}, {"hop": "the proton moves to another O", "saddles_on_the_way": 1, "H_moves_Å": [1.46], "film's_change": {"furthest_move": "O by 0.31 Å"}, "saddle": {"its_unstable_mode_moves_most": "H", "hydrogen": [{"nearest_O_Å": 1.242, "next_O_Å": 1.25, "between_those_O_Å": 2.41, "nearest_O's_metals": "Zn at 2.11 Å (4 O), In at 2.14 Å (6 O), In at 2.21 Å (5 O)", "Bader_charge_e": 0.6}], "atoms_within_3.5_Å_of_the_moving_H_xyz": "H 0.00 0.00 0.00; O -1.01 -0.07 0.72; O 0.52 0.10 -1.14; In -1.62 -0.55 -1.35; O 1.30 1.08 1.72; In -0.80 1.90 1.53; Zn 0.72 2.00 -1.65; O -0.61 2.81 -0.52; Zn 0.75 -0.56 2.83; Zn 2.74 1.16 0.43; In 2.07 -0.95 -2.21; O -1.13 -2.62 -1.50; Zn -2.20 -1.07 2.15; O 2.30 -2.51 -0.76", "imaginary_wavenumber_cm⁻¹": 1254}, "end": {"hydrogen_is": "a hydroxyl", "hydrogen": [{"nearest_O_Å": 0.976, "next_O_Å": 2.08, "between_those_O_Å": 2.75, "nearest_O's_metals": "Zn at 2.12 Å (4 O), In at 2.19 Å (6 O), In at 2.26 Å (5 O)", "Bader_charge_e": 0.58}]}, "end_over_the_start_eV": {"r²SCAN": 0.11, "HSE06": 0.08, "DD-PBE0": 0.08, "HISS": 0.04, "HSE06, relaxed": 0.09}, "barrier_eV": {"r²SCAN": 0.57, "HSE06": 0.6, "DD-PBE0": 0.6, "HISS": 0.69, "HSE06, relaxed": 0.61}, "barrier's_range_across_methods": {"eV": 0.12, "percent_of_their_mean": 20}, "zero-point_change_eV": -0.14, "rates": {"100 °C": {"prefactor_THz": 900.0, "log10_of_the_rate_per_second": {"r²SCAN": 7.2, "HSE06": 6.9, "DD-PBE0": 6.8, "HISS": 5.6, "HSE06, relaxed": 6.7}, "range_in_decades": 1.6, "H's_rate_over_D's": 7.3}, "250 °C": {"prefactor_THz": 160.0, "log10_of_the_rate_per_second": {"r²SCAN": 8.7, "HSE06": 8.4, "DD-PBE0": 8.4, "HISS": 7.5, "HSE06, relaxed": 8.3}, "range_in_decades": 1.2, "H's_rate_over_D's": 3.6}, "400 °C": {"prefactor_THz": 73.0, "log10_of_the_rate_per_second": {"r²SCAN": 9.6, "HSE06": 9.4, "DD-PBE0": 9.3, "HISS": 8.7, "HSE06, relaxed": 9.3}, "range_in_decades": 0.9, "H's_rate_over_D's": 2.6}}}, {"hop": "the proton moves to another O", "saddles_on_the_way": 3, "at_the_highest": "H turns on its O", "H_moves_Å": [3.13], "film's_change": {"furthest_move": "Zn by 0.87 Å", "move_over_0.5_Å": "1 Zn, 3 O and 2 In", "bonds_broken": "1 In–O and 1 Zn–O", "bonds_made": "2 Zn–O"}, "saddle": {"its_unstable_mode_moves_most": "H", "hydrogen": [{"nearest_O_Å": 0.955, "next_O_Å": 2.28, "between_those_O_Å": 3.03, "nearest_O's_metals": "Zn at 1.94 Å (4 O), In at 2.11 Å (6 O)", "Bader_charge_e": 0.52}], "atoms_within_3.5_Å_of_the_moving_H_xyz": "H 0.00 0.00 0.00; O 0.90 0.30 0.15; In -2.11 -0.66 0.16; O -1.52 0.23 -1.68; Zn 0.77 2.20 -0.25; In 2.20 -1.02 -0.86; O -1.68 0.05 2.08; O -1.18 -2.56 0.01; O 0.70 -1.63 -2.38; O -0.62 2.82 0.89; Zn 2.65 1.06 1.83; In -0.39 -0.22 -3.40; O 2.26 -2.52 0.72; O 1.20 0.95 3.13; In -0.82 1.80 2.89", "imaginary_wavenumber_cm⁻¹": 586}, "end": {"hydrogen_is": "a hydroxyl", "hydrogen": [{"nearest_O_Å": 0.992, "next_O_Å": 1.71, "between_those_O_Å": 2.69, "nearest_O's_metals": "Zn at 1.90 Å (4 O), In at 2.14 Å (4 O)", "Bader_charge_e": 0.61}]}, "end_over_the_start_eV": {"r²SCAN": 0.28, "HSE06": 0.22, "DD-PBE0": 0.23, "HISS": 0.26, "HSE06, relaxed": 0.23}, "barrier_eV": {"r²SCAN": 1.14, "HSE06": 1.1, "DD-PBE0": 1.11, "HISS": 1.12, "HSE06, relaxed": 1.1}, "barrier's_range_across_methods": {"eV": 0.04, "percent_of_their_mean": 4}, "zero-point_change_eV": -0.04, "rates": {"100 °C": {"prefactor_THz": 28.0, "log10_of_the_rate_per_second": {"r²SCAN": -2.0, "HSE06": -1.5, "DD-PBE0": -1.5, "HISS": -1.6, "HSE06, relaxed": -1.4}, "range_in_decades": 0.6, "H's_rate_over_D's": 1.6}, "250 °C": {"prefactor_THz": 24.0, "log10_of_the_rate_per_second": {"r²SCAN": 2.4, "HSE06": 2.7, "DD-PBE0": 2.7, "HISS": 2.6, "HSE06, relaxed": 2.8}, "range_in_decades": 0.4, "H's_rate_over_D's": 1.4}, "400 °C": {"prefactor_THz": 23.0, "log10_of_the_rate_per_second": {"r²SCAN": 4.8, "HSE06": 5.1, "DD-PBE0": 5.1, "HISS": 5.0, "HSE06, relaxed": 5.1}, "range_in_decades": 0.3, "H's_rate_over_D's": 1.4}}}]}, {"charge": "−1", "start": {"hydrogen_is": "H on metal", "hydrogen": [{"nearest_O_Å": 2.567, "its_metals": "Zn at 1.61 Å (3 O), Zn at 1.74 Å (4 O)", "Bader_charge_e": -0.41}]}, "search": "22 relaxations at neighbouring places, 16 NEBs and 18 saddles", "ionising": "It can give electrons to the conduction band, as it becomes a hydroxyl. In r²SCAN the lowest such way found has its top 0.84 eV over the start. That is only an upper bound, and has no rate, since the band lies well over its true edge at this k-point.", "hops": [{"hop": "H moves among the metals", "saddles_on_the_way": 1, "H_moves_Å": [2.56], "film's_change": {"furthest_move": "O by 0.84 Å", "move_over_0.5_Å": "1 O", "bonds_broken": "2 In–O", "bonds_made": "1 In–O and 2 Zn–O"}, "saddle": {"its_unstable_mode_moves_most": "H", "hydrogen": [{"nearest_O_Å": 2.212, "its_metals": "In at 1.86 Å (4 O), Zn at 2.05 Å (4 O)", "Bader_charge_e": -0.35}], "atoms_within_3.5_Å_of_the_moving_H_xyz": "H 0.00 0.00 0.00; In -1.26 -0.73 1.16; Zn -0.73 -0.43 -1.86; O 2.09 0.15 0.70; O -2.14 0.56 -0.56; O 0.30 -2.29 1.08; Zn -1.24 2.31 -0.77; Zn 1.47 -2.29 -0.58; In 1.31 1.77 1.76; O 0.97 -1.46 -2.24; O 0.23 2.98 0.39; In 2.33 -1.52 1.92; O 0.58 0.02 3.37", "imaginary_wavenumber_cm⁻¹": 329}, "end": {"hydrogen_is": "H on metal", "hydrogen": [{"nearest_O_Å": 2.428, "its_metals": "In at 1.79 Å (5 O), In at 1.90 Å (6 O)", "Bader_charge_e": -0.42}]}, "end_over_the_start_eV": {"r²SCAN": -0.02, "HSE06": -0.16, "DD-PBE0": -0.15, "HISS": -0.2, "HSE06, relaxed": -0.11}, "barrier_eV": {"r²SCAN": 0.69, "HSE06": 0.58, "DD-PBE0": 0.59, "HISS": 0.65, "HSE06, relaxed": 0.63}, "barrier's_range_across_methods": {"eV": 0.11, "percent_of_their_mean": 18}, "zero-point_change_eV": -0.06, "rates": {"100 °C": {"prefactor_THz": 47.0, "log10_of_the_rate_per_second": {"r²SCAN": 4.4, "HSE06": 5.9, "DD-PBE0": 5.7, "HISS": 4.8, "HSE06, relaxed": 5.2}, "range_in_decades": 1.5, "H's_rate_over_D's": 1.8}, "250 °C": {"prefactor_THz": 33.0, "log10_of_the_rate_per_second": {"r²SCAN": 6.9, "HSE06": 8.0, "DD-PBE0": 7.9, "HISS": 7.2, "HSE06, relaxed": 7.5}, "range_in_decades": 1.1, "H's_rate_over_D's": 1.5}, "400 °C": {"prefactor_THz": 28.0, "log10_of_the_rate_per_second": {"r²SCAN": 8.3, "HSE06": 9.1, "DD-PBE0": 9.1, "HISS": 8.6, "HSE06, relaxed": 8.7}, "range_in_decades": 0.8, "H's_rate_over_D's": 1.4}}}, {"hop": "H moves among the metals", "saddles_on_the_way": 1, "H_moves_Å": [3.08], "film's_change": {"furthest_move": "O by 1.41 Å", "move_over_0.5_Å": "2 O", "bonds_broken": "5 In–O", "bonds_made": "4 In–O and 2 Zn–O"}, "saddle": {"its_unstable_mode_moves_most": "O", "hydrogen": [{"nearest_O_Å": 2.279, "its_metals": "Zn at 1.72 Å (4 O), Zn at 1.88 Å (4 O), In at 2.24 Å (4 O)", "Bader_charge_e": -0.44}], "moving_O's_metals": "Zn at 1.95 Å (4 O), Zn at 2.05 Å (4 O), In at 2.08 Å (6 O)", "atoms_within_3.5_Å_of_the_moving_O_xyz": "O 0.00 0.00 0.00; Zn -0.06 -1.39 1.37; Zn -2.03 0.27 0.05; In 1.54 0.14 -1.38; H -1.88 -0.98 1.22; In 1.88 1.32 1.36; O 0.28 0.96 2.71; O 1.57 2.34 -0.65; O -2.12 1.41 -1.63; O 0.28 0.95 -2.91; O 3.10 0.22 -0.04; In -0.26 2.60 -1.73; O 1.56 -2.20 -1.62; O 1.74 -1.43 2.23; In -0.36 -3.14 -1.25; O -0.48 -3.32 0.88", "imaginary_wavenumber_cm⁻¹": 98}, "end": {"hydrogen_is": "H on metal", "hydrogen": [{"nearest_O_Å": 2.338, "its_metals": "Zn at 1.78 Å (4 O), In at 1.99 Å (5 O)", "Bader_charge_e": -0.47}]}, "end_over_the_start_eV": {"r²SCAN": 0.53, "HSE06": 0.43, "DD-PBE0": 0.44, "HISS": 0.48, "HSE06, relaxed": 0.48}, "barrier_eV": {"r²SCAN": 1.15, "HSE06": 1.11, "DD-PBE0": 1.12, "HISS": 1.26, "HSE06, relaxed": 1.16}, "barrier's_range_across_methods": {"eV": 0.15, "percent_of_their_mean": 13}, "zero-point_change_eV": -0.05, "rates": {"100 °C": {"prefactor_THz": 46.0, "log10_of_the_rate_per_second": {"HSE06": -1.3, "DD-PBE0": -1.5, "HISS": -3.3, "HSE06, relaxed": -2.0}, "range_in_decades": 2.0, "H's_rate_over_D's": 1.2}, "250 °C": {"prefactor_THz": 37.0, "log10_of_the_rate_per_second": {"HSE06": 2.9, "DD-PBE0": 2.7, "HISS": 1.4, "HSE06, relaxed": 2.4}, "range_in_decades": 1.4, "H's_rate_over_D's": 1.1}, "400 °C": {"prefactor_THz": 33.0, "log10_of_the_rate_per_second": {"HSE06": 5.2, "DD-PBE0": 5.1, "HISS": 4.1, "HSE06, relaxed": 4.8}, "range_in_decades": 1.1, "H's_rate_over_D's": 1.1}}, "notes": ["At the saddle, in r²SCAN, the highest filled level lies over the conduction edge or within 0.3 eV of it, so in a larger cell the band may take its electrons."]}], "notes": ["The search also has a saddle that r²SCAN converged from a structure to which HSE06 had carried a higher one."]}], "note_on_the_runs": "A run of rough relaxations has up to four, with the time of all and the steps of the longest.", "run_times": ["rough r²SCAN relaxations of a search, in our DFT code, 10 runs (169 atoms): 157 to 823 s each on 4 vCPUs (AMD EPYC).", "rough r²SCAN bands, with their saddles and descents, in our DFT code, 76 runs (169 atoms): 83 to 1,282 s each on 8 vCPUs (AMD EPYC).", "rough r²SCAN relaxations of a search, in our DFT code, 5 runs (169 atoms): 60 to 213 s each on 8 vCPUs (AMD EPYC).", "r²SCAN saddle search and single point, in our DFT code, 7 runs (169 atoms): 213 to 757 s each on 8 vCPUs (AMD EPYC, Intel Xeon).", "single points in HSE06, DD-PBE0, HISS, with the search for lower states, in our DFT code, 8 runs (169 atoms): 37 to 111 s each on one H200.", "HSE06 saddle search and single point, in our DFT code, 3 runs (169 atoms): 37 to 77 s each on one H200.", "r²SCAN relaxation and single point, in our DFT code, 5 runs (169 atoms): 153 to 274 s each on 8 vCPUs (AMD EPYC).", "HSE06 relaxation and single point, in our DFT code, 5 runs (169 atoms): 26 to 34 s each on one H200.", "the whole cell's rough r²SCAN force constants, by finite differences, in our DFT code, 6 runs (169 atoms): 164 to 195 s each on one H200.", "HSE06 saddle search and single point, in our DFT code, 3 runs (169 atoms): 34 to 41 s each on one H100.", "single points in HSE06, DD-PBE0, HISS, with the search for lower states, in our DFT code, 2 runs (169 atoms): 39 to 48 s each on one H100.", "a rough r²SCAN saddle and its descents, in our DFT code (169 atoms): 517 s on 4 vCPUs (AMD EPYC).", "the whole cell's rough r²SCAN force constants, by finite differences, in our DFT code (169 atoms): 167 s on one H100."]}